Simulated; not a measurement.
{"formula": "NaF", "space_group": "Fm-3m", "property": "sound speeds, the Debye temperature, and rough estimates of the thermal conductivity", "method": {"name": "Christoffel's equation for sound, starting from the crystal as relaxed in vdW-DF-cx", "program": "VASP 6.6.1", "run_in": "vdW-DF-cx", "by_quantity": ["Debye temperature, longitudinal speed of sound, transverse speed of sound: vdW-DF-cx, from the elastic constants"], "in_general": "The elastic constants, from strained cells in the ground state's own method, give the speeds and the Debye temperature. Cahill's model gives the conductivity of a glass, and Slack's formula a rough one for the crystal, with no scattering calculated and the anharmonicity guessed from Poisson's ratio. In our test on 51 measured crystals, with r²SCAN's elastic constants, Slack's was typically off by a factor of 2.6, either way. The ground state's own program gives the stresses. Our own scripts fit the elastic constants to them, and apply the published formulas."}, "structure": {"cell": {"a": 4.688}, "sites": [["Na", "4a", 0, 0, 0], ["F", "4b", 0.5, 0.5, 0.5]], "relaxed_in": "vdW-DF-cx", "starting_structure": "a measured one from the Crystallography Open Database"}, "values": {"longitudinal_sound_speed_of_a_polycrystal_in_km/s": 5.6, "shear_sound_speed_of_a_polycrystal_in_km/s": 3.38, "Debye_mean_of_the_sound_speeds_in_km/s": 3.73, "highest_sound_speed_in_any_direction_in_km/s": 5.94, "lowest_sound_speed_in_any_direction_in_km/s": 3.14, "acoustic_impedance_of_a_polycrystal_in_MRayl": 15.2, "Debye_temperature_from_the_elastic_constants_in_K": 474, "least_lattice_thermal_conductivity_at_300_K_by_Cahill's_model_in_W/(m_K)": 1.09, "lattice_thermal_conductivity_at_300_K_by_Slack's_formula_in_W/(m_K)": 20.2}, "notes_on_the_results": {"notes": ["Sound, from the elastic constants by VASP's vdW-DF-cx: in a polycrystal 5.60 km/s lengthwise and 3.38 in shear, from a bulk modulus of 43.5 GPa, a shear modulus of 31.0 GPa and a density of 2.71 g/cm³. Its acoustic impedance is 15.2 MRayl.", "The three waves' speeds in km/s are 5.94, 3.14 and 3.14 along a. Over all directions they range from 3.14 to 5.94.", "Debye temperature: 474 K, from a mean speed of 3.73 km/s, which is over the single crystal's directions and weights the slowest waves most.", "Cahill's model gives 1.09 W/(m K) at 300 K for the conductivity that its lattice would have as a glass, which is roughly the least that it could have.", "Slack's formula gives 20 W/(m K) at 300 K, for 2 atoms in the primitive cell and a Grüneisen parameter of 1.33, which is only guessed from Poisson's ratio, 0.21. No scattering of phonons was calculated."]}, "run_times": {"this_calculation": ["The learned potential PET-OMat, finite-difference Hessian to precondition DFT's relaxation, 2 runs (2 atoms): 1 s each on 4 vCPUs (AMD EPYC).", "VASP, vdW-DF-cx relaxation in a fixed cell for the elastic constants, 2 runs (2 atoms, 9×9×9 k-mesh, 1 step): 12 to 13 s each on 16 vCPUs (AMD EPYC).", "Together these used 6.8 vCPU-minutes."]}}